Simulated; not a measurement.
{"formula": "Mg2AuAl3", "space_group": "P6_3/mmc", "property": "optical response and colour of a metal", "method": {"name": "r²SCAN", "program": "dft", "known_error": "In our tests on 21 metals, its reflectance near 633 nm missed the measured one by 4 percentage points in the median, but by 19 to 28 in copper, TiN and AuAl₂, and in an earlier test by 38 in VN."}, "notes": ["The spectrum is that of independent particles, without local fields or spin–orbit coupling. The free electrons' damping isn't calculated, but taken as 0.1 eV. The transitions between bands are smeared by 0.1 eV, and their lifetimes, which would smooth peaks and dips, are left out.", "A reflectance is a flat surface's at normal incidence, and the colour is that of its mirror reflection in daylight. They and ε are means over polarisations. The film is free-standing and has that mean ε, and the sunlight is AM1.5G. The sphere is far smaller than the wavelength, and a value for a range is a mean over photon energy.", "The lowest plasmon is taken as the first energy at which ε₁ rises through zero with an ε₂ under 2, or under 5 if that zero is sharp. The strongest peak of energy loss can lie far higher. Over 8 eV ε₁ often grazes zero, so the plasmon can be many eV wide, and another zero could have counted. Its energy hasn't been tested against measurement."], "values": {"unscreened_plasma_energy_of_free_electrons_eV": 5.08, "least_unscreened_plasma_energy_over_polarisations_eV": 3.79, "polarisation_of_plasmon_and_onset": "across c", "lowest_plasmon_eV": 13.49, "interband_onset_eV": null, "reflectance_percent": {"450 nm": 71, "550 nm": 73, "633 nm": 73, "650 nm": 73}, "permittivity_at_633_nm": {"ε1": -17, "ε2": 35}, "interband_ε2": {"0.5 eV": 69, "0.75 eV": 67, "1 eV": 69, "1.25 eV": 61, "1.5 eV": 40, "2 eV": 34, "3 eV": 16, "5 eV": 3.3}, "plasmonic_quality_−ε1/ε2_at_633_nm": 0.48, "colour_CIELAB": {"L*": 89, "a*": 0, "b*": 1, "C*": 1}, "sunlight_absorbed_by_an_opaque_piece_percent": 27, "daylight_through_a_10_nm_film_percent": 13, "width_of_hyperbolic_range_eV": 0.0, "absorption_of_a_small_sphere_in_water_um2_per_um3": {"400 to 700 nm": 8.5, "700 to 1350 nm": 2.5}, "mean_interband_ε2_from_800_to_2500_nm": 62}, "structure": {"cell": {"a": 5.382, "c": 8.464}, "sites": [["Mg", "4f", "1/3", "2/3", 0.0677], ["Au", "2a", 0, 0, 0], ["Al", "6h", 0.8284, 0.6568, 0.25]], "relaxed_in": "r²SCAN", "starting_structure": "a calculated one from the Alexandria database"}, "ground_state": {"method": "r²SCAN", "program": "dft", "energy_above_hull_meV_per_atom": 10, "magnetic_order": "none"}, "notes_on_the_results": {"notes": ["The free electrons' plasma energy is 5.08 eV (5.6 across c and 3.8 along c). The plasmon is given for light polarised across c, where the crystal conducts best. With the transitions between bands, the lowest plasmon lies at 13.49 eV, where that polarisation's ε₁ rises through zero and ε₂, with the free electrons' part, is 0.60.", "For light polarised across c, the ε₂ of the transitions between bands is already over 1 at 0.3 eV, the lowest energy that is looked at, so no onset is given. A clear window, in which it stays under 1 just above the plasmon, is looked for only where the plasmon lies under 5 eV.", "At 633 nm, depending on the polarisation, it reflects 76% across c and 67% along c, a contrast of 10 points by the unrounded values.", "The absorption of a small sphere of it in water has no strong, clear peak between 0.5 and 5 eV, but rises to 94 μm² per μm³ by 5 eV. The sphere's plasmon needs ε₁ near −3.5 and a small ε₂.", "From 0.51 eV to 1.22 eV, ε₁ is negative for one polarisation and positive for another, and that is the widest of several such stretches. But to count as hyperbolic it has to be larger in size than ε₂ in both, and no such range is 0.05 eV wide. Within that stretch it comes nearest at 0.57 eV, where ε is −53 + 100i across c and 16 + 31i along c."]}, "run_times": {"this_property": ["r²SCAN single point with independent-particle optics (12 atoms, 320 k-points, 113 bands, k·p interpolation between the k-points): 79 s on 4 vCPUs (AMD EPYC)."]}}